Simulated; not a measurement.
{"formula": "K2NaErBr6", "space_group": "P2_1/c", "property": "refractive index and optical absorption", "method": {"name": "r²SCAN+rVV10 by independent particles, moved to HSE06's gap, without excitons, local fields, phonons or spin–orbit coupling", "program": "our DFT code", "known_error": "We have no test with 4f electrons held in the core, and in our tests on 54 other crystals with direct gaps over 1.2 eV, it missed the refractive index measured below the gap by 3% on average."}, "notes": ["The 4f electrons of Er are held in the core, so every transition from or to them is missing, and the real crystal can absorb light below these onsets.", "The onsets rest on HSE06's gap, which is too narrow in such halides, and leave out excitons, which lower a real edge and so take back part of that error. In our tests on five, that gap lay from 1.5 eV under the measured edge of absorption to 0.3 above it.", "The remaining notes are on the crystal's structure and ground state.", "Er is calculated as trivalent, with its 4f electrons held in the core, so their moment and levels are left out. Its PAW file is pslibrary's, regenerated with an added f projector that was set by agreement with VASP.", "The gap in r²SCAN+rVV10 is usually too narrow, but the 4f levels that are left out, above all Pr's and Tb's, can really lie inside a wide gap, and make the real one narrower still."], "values": {"refractive_index_at_long_wavelengths": 1.75, "electronic_permittivity": 3.05, "refractive_index_at_589_nm": 1.78, "birefringence_at_long_wavelengths": 0.005, "birefringence_at_589_nm": 0.006, "abbe_number": 33, "onset_of_direct_absorption_at_1_per_μm_eV": 5.96, "onset_above_band_gap_eV": 0.02, "onset_of_direct_absorption_at_10_per_μm_eV": 6.04, "direct_absorption_at_589_nm_per_μm": 0, "efficiency_of_an_ideal_solar_cell_0.5_μm_thick_by_direct_absorption_percent": 0.0}, "structure": {"cell": {"a": 7.385, "b": 7.944, "c": 12.977, "beta": 123.92}, "sites": [["K", "4e", 0.2171, 0.0862, 0.7495], ["Na", "2a", 0, 0, 0], ["Er", "2d", 0.5, 0, 0.5], ["Br", "4e", 0.1408, 0.1843, 0.448], ["Br", "4e", 0.2698, 0.7025, 0.4472], ["Br", "4e", 0.3638, 0.0252, 0.2553]], "relaxed_in": "r²SCAN+rVV10", "starting_structure": "a calculated one from the Alexandria database"}, "ground_state": {"method": "r²SCAN+rVV10", "program": "our DFT code", "energy_above_hull_meV_per_atom": 0, "magnetic_order_without_4f_moments": "none"}, "notes_on_the_results": {"notes": ["Every transition is moved up by 0.71 eV, which makes the least direct gap 5.94 eV, as in HSE06. That is also its band gap.", "The transition across r²SCAN+rVV10's least direct gap, at Γ, is weak: its Kane energy 2|p|²/m is 0.25 eV, as a mean over polarisations. The first transition at that point whose mean Kane energy is 1 eV or more lies 0.08 eV higher.", "The polarisations' onsets lie close together: their spread, from where one reaches 1 per μm to where all do, is 0.06 eV.", "Up to 13 eV, the mean ε₂, smoothed by 0.1 eV, has peaks of 4.9 at 6.3 eV and 5.1 at 8.8 eV."]}, "run_times": {"this_property": ["Our DFT code, HSE06 single point with band energies (20 atoms, 8 k-points, bands at 6 k-points): 5.8 min on 16 vCPUs (Intel Xeon).", "Our DFT code, r²SCAN+rVV10 single point with independent-particle optics (20 atoms, 36 k-points, 200 bands, k·p interpolation between the k-points): 64 s on 16 vCPUs (Intel Xeon).", "Our DFT code, r²SCAN+rVV10 single point with independent-particle optics (20 atoms, 36 k-points, 1 k-point for the optics, 70 empty bands): 24 s on 16 vCPUs (Intel Xeon).", "Together these used 1.9 vCPU-hours."]}}